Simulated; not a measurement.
{"material": "amorphous Si₉₀Sr₁₀ oxide", "family": "silicate glasses and oxynitrides", "design": {"base": "Si", "second": "Sr", "second_percent": 10, "third": null, "third_percent": 0, "fourth": null, "fourth_percent": 0, "nitrogen": 0}, "nominal_atomic_percent": {"O": 65.52, "Si": 31.03, "Sr": 3.45}, "method": "One cell of this glass, which learned potentials quenched from the melt and DFT then relaxed. One cell's values scatter about the glass's. Springs kept the hot anions from pairing. So fast a quench leaves more disorder than a real glass has, and the composition may really crystallise or unmix. VASP then calculated the cells in r²SCAN+rVV10 at one k-point, without spin. A cell counts as relaxed if no force is over 0.15 eV/Å. A learned potential proposes how the ions follow a strain or a field, and directions in which it slides are pinned. That can leave one cell's modulus a fifth too high. The moduli are Voigt's averages, an upper bound. Neighbours are counted within 1.32 times the cation's usual distance to its three nearest anions, and their means are over the cations. The mean bond length averages each kind of bond's median. The formation energy is from the elements' crystals and molecules, whose runs had their own cutoff and k-meshes, with no correction. The electrons' responses are plain r²SCAN's. The spectrum is of independent electrons on a finer mesh, with the empty bands raised by HSE06's shift. Tauc's line is fitted where α is 30,000 to 200,000 per cm, and no gap is given where it ends well below the cells' lowest transitions. The index is at 633 nm, from ε∞ in a finite field, with that spectrum's dispersion.", "check_against_measurements": {"summary": "Against measurements on dense films and bulk glasses of oxides and oxynitrides, this method's mean error, and its root-mean-square error in a change, were: density 1% low and 5% (45 cases); Young's modulus 18% low and 21% (29 cases); index 1% high and 3% (34 cases); dielectric constant κ 3% low and 37% (76 cases); Tauc gap 13% low and 23% (31 cases, and 1 with no value). Over amorphous materials of all sorts, they were 1% high and 2% for 50 bond lengths, and 1% high and 13% for 53 coordination numbers. No formation energy or thermal conductivity was compared.", "properties": {"density": {"bar": "met", "least_change_taken_as_resolved": "12%"}, "Young's modulus": {"bar": "missed, with an error in a change of 21% (23% among films), against a bar of 11% and 64% for predicting no change", "least_change_taken_as_resolved": "26%"}, "refractive index": {"bar": "missed, with an error in a change of 4.1% among films, against a bar of 3.5% and 19% for predicting no change", "least_change_taken_as_resolved": "7%"}, "dielectric constant κ": {"bar": "missed, with an error in a change of 37% (45% among films), against a bar of 15% and 90% for predicting no change", "least_change_taken_as_resolved": "45%"}, "Tauc gap": {"bar": "missed, with an error in a change of 23%, against a bar of 9% and 39% for predicting no change", "least_change_taken_as_resolved": "26%"}, "mean bond length": {"bar": "missed, with an error in a change of 2.7% among films, against a bar of 2% and 22% for predicting no change", "least_change_taken_as_resolved": "4%"}, "mean coordination number": {"bar": "missed, with an error in a change of 13% (15% among films), against a bar of 10% and 69% for predicting no change", "least_change_taken_as_resolved": "17%"}}}, "atoms_in_the_cell": {"O": 66, "Si": 31, "Sr": 4}, "density_g_per_cm3": 2.49, "youngs_modulus_gpa": 63.442, "mean_coordination": 4.2, "mean_bond_length_angstrom": 1.775, "formation_energy_ev_per_atom": -3.007, "static_dielectric_constant": 4.714, "refractive_index": 1.5, "tauc_gap_ev": 6.868, "bulk_modulus_gpa": 39.215, "shear_modulus_gpa": 25.782, "electronic_dielectric_constant": 2.222, "hse06_gap_between_levels_at_gamma_ev": 5.44, "failures": [], "structure_from_the_learned_potential": {"cubic_cell_side_angstrom": 11.524, "positions_angstrom": {"O": [[0.754, 10.119, 10.789], [7.889, 9.692, 4.957], [10.676, 2.676, 7.377], [2.02, 11.117, 1.365], [3.444, 0.259, 9.655], [5.469, 9.814, 6.155], [5.533, 10.188, 9.684], [2.675, 6.827, 3.394], [11.333, 5.755, 8.416], [10.05, 9.062, 3.579], [10.309, 3.195, 0.633], [4.383, 7.111, 10.235], [6.708, 1.848, 8.454], [4.376, 2.193, 3.073], [10.932, 6.509, 10.913], [1.345, 6.662, 6.455], [3.457, 2.598, 0.564], [7.663, 8.813, 7.387], [0.566, 10.565, 5.668], [6.316, 5.998, 0.177], [3.075, 10.957, 6.63], [1.893, 7.27, 11.177], [1.174, 3.382, 11.301], [3.293, 8.935, 4.93], [0.871, 10.7, 8.246], [4.488, 11.421, 1.716], [2.373, 5.956, 8.847], [10.204, 3.851, 3.73], [6.274, 8.548, 0.048], [8.009, 4.141, 0.729], [7.432, 11.393, 6.896], [2.825, 9.251, 9.186], [6.369, 3.757, 10.257], [10.112, 6.468, 4.255], [0.127, 1.023, 0.255], [3.341, 4.521, 2.464], [1.061, 8.866, 3.471], [8.277, 2.323, 6.316], [7.943, 4.995, 3.926], [3.223, 5.025, 11.191], [8.41, 2.177, 10.521], [6.856, 7.245, 9.388], [1.48, 1.364, 7.053], [0.475, 2.534, 5.071], [11.262, 7.868, 1.45], [1.4, 4.043, 7.149], [8.462, 3.786, 8.465], [9.395, 7.493, 8.904], [5.756, 1.822, 5.994], [1.058, 5.693, 1.539], [1.203, 4.692, 3.91], [0.315, 8.267, 9.023], [4.303, 11.339, 4.343], [3.77, 9.729, 11.429], [7.667, 8.227, 2.7], [6.994, 11.105, 0.38], [8.026, 9.562, 9.927], [9.431, 4.682, 6.161], [8.333, 1.617, 1.53], [6.469, 0.721, 2.934], [0.63, 2.625, 2.367], [8.477, 10.753, 2.586], [3.431, 9.08, 2.342], [3.115, 3.139, 9.404], [5.627, 3.748, 1.435], [11.142, 10.416, 1.645]], "Si": [[3.881, 10.316, 9.912], [2.75, 3.475, 10.861], [8.419, 9.367, 3.449], [4.032, 10.244, 5.531], [1.403, 11.228, 6.799], [1.288, 5.634, 7.632], [10.881, 6.993, 9.331], [9.266, 3.395, 7.095], [7.482, 2.903, 9.407], [7.007, 1.424, 6.874], [7.083, 9.913, 6.334], [4.843, 0.62, 3.081], [2.07, 5.462, 2.809], [2.955, 6.349, 10.29], [11.279, 9.092, 2.537], [7.995, 8.295, 8.885], [5.903, 7.23, 10.706], [0.578, 6.838, 0.493], [4.11, 3.264, 1.85], [6.689, 9.929, 10.805], [0.631, 2.701, 6.681], [1.234, 9.578, 9.325], [0.631, 11.059, 0.559], [9.42, 5.084, 4.568], [6.475, 4.406, 0.219], [0.234, 3.409, 3.75], [2.629, 8.421, 3.56], [3.403, 10.31, 1.314], [8.809, 2.728, 0.462], [7.544, 0.213, 1.776], [0.258, 2.546, 0.779]], "Sr": [[11.275, 8.205, 5.74], [8.811, 6.405, 2.023], [6.819, 2.992, 4.073], [3.901, 1.687, 7.902]]}}, "structure_relaxed_by_dft": {"cubic_cell_side_angstrom": 11.494, "positions_angstrom": {"O": [[0.763, 10.096, 10.752], [7.863, 9.662, 4.955], [10.651, 2.699, 7.376], [2.024, 11.107, 1.353], [3.418, 0.268, 9.627], [5.452, 9.78, 6.167], [5.526, 10.179, 9.656], [2.676, 6.791, 3.379], [11.304, 5.721, 8.365], [10.013, 9.03, 3.569], [10.291, 3.222, 0.642], [4.371, 7.106, 10.209], [6.69, 1.862, 8.429], [4.331, 2.169, 3.068], [10.907, 6.451, 10.876], [1.361, 6.666, 6.428], [3.454, 2.564, 0.534], [7.64, 8.783, 7.386], [0.566, 10.544, 5.612], [6.275, 6.002, 0.222], [3.061, 10.93, 6.617], [1.893, 7.244, 11.168], [1.177, 3.378, 11.258], [3.284, 8.891, 4.929], [0.844, 10.633, 8.193], [4.504, 11.372, 1.713], [2.36, 5.959, 8.827], [10.176, 3.823, 3.719], [6.247, 8.557, 0.07], [7.984, 4.154, 0.736], [7.425, 11.364, 6.894], [2.828, 9.227, 9.142], [6.341, 3.774, 10.237], [10.124, 6.455, 4.224], [0.11, 1.025, 0.242], [3.319, 4.489, 2.441], [1.05, 8.819, 3.464], [8.256, 2.34, 6.304], [7.937, 5.004, 3.885], [3.237, 4.998, 11.152], [8.387, 2.193, 10.499], [6.852, 7.217, 9.405], [1.46, 1.35, 7.061], [0.472, 2.499, 5.066], [11.222, 7.837, 1.436], [1.418, 4.038, 7.105], [8.433, 3.814, 8.448], [9.378, 7.464, 8.883], [5.741, 1.796, 5.962], [1.036, 5.649, 1.541], [1.199, 4.66, 3.917], [0.333, 8.215, 9.018], [4.3, 11.284, 4.336], [3.753, 9.697, 11.389], [7.623, 8.214, 2.688], [6.984, 11.113, 0.378], [8.022, 9.536, 9.925], [9.409, 4.697, 6.137], [8.331, 1.635, 1.54], [6.458, 0.748, 2.94], [0.645, 2.601, 2.357], [8.458, 10.735, 2.591], [3.408, 9.052, 2.335], [3.094, 3.136, 9.338], [5.607, 3.717, 1.439], [11.117, 10.381, 1.636]], "Si": [[3.873, 10.296, 9.878], [2.748, 3.452, 10.807], [8.385, 9.344, 3.444], [4.021, 10.203, 5.53], [1.389, 11.195, 6.764], [1.299, 5.624, 7.595], [10.856, 6.948, 9.3], [9.24, 3.417, 7.082], [7.454, 2.921, 9.387], [6.996, 1.424, 6.854], [7.068, 9.884, 6.336], [4.835, 0.608, 3.082], [2.055, 5.427, 2.807], [2.954, 6.331, 10.269], [11.24, 9.058, 2.53], [7.98, 8.269, 8.882], [5.881, 7.23, 10.711], [0.569, 6.795, 0.494], [4.086, 3.231, 1.834], [6.679, 9.927, 10.787], [0.631, 2.693, 6.673], [1.235, 9.542, 9.293], [0.631, 11.037, 0.552], [9.41, 5.078, 4.537], [6.445, 4.41, 0.236], [0.234, 3.374, 3.742], [2.62, 8.383, 3.556], [3.399, 10.283, 1.306], [8.792, 2.747, 0.47], [7.535, 0.235, 1.783], [0.26, 2.546, 0.769]], "Sr": [[11.232, 8.186, 5.73], [8.782, 6.401, 2.002], [6.778, 3.029, 4.067], [3.891, 1.671, 7.854]]}}, "run_times": ["melt and quench on the learned potential PET-MAD-S 1.6, 3 runs (99 atoms): 7,955 to 8,727 s each on 4 vCPUs (AMD EPYC).", "r²SCAN+rVV10 relaxation in VASP, 6 runs (99 to 101 atoms): 446 to 952 s each on 16 vCPUs (AMD EPYC, Intel Xeon).", "r²SCAN response to a field in VASP, 4 runs (99 to 101 atoms): 874 to 2,498 s each on 16 vCPUs (AMD EPYC, Intel Xeon).", "r²SCAN response to a field in VASP (again, by damped steps, as the Born charges had missed their sum rule), 3 runs (99 to 101 atoms): 1,184 to 2,813 s each on 16 vCPUs (AMD EPYC, Intel Xeon).", "r²SCAN+rVV10 force constants in VASP, 4 runs (99 to 101 atoms): 388 to 1,274 s each on 16 vCPUs (AMD EPYC, Intel Xeon).", "r²SCAN+rVV10 elastic constants in VASP, 6 runs (99 to 101 atoms): 616 to 2,076 s each on 16 vCPUs (AMD EPYC, Intel Xeon).", "HSE06 levels in VASP, 4 runs (99 to 101 atoms): 151 to 203 s each on 16 vCPUs (AMD EPYC, Intel Xeon).", "r²SCAN optical spectrum in VASP, 4 runs (99 to 101 atoms): 432 to 809 s each on 16 vCPUs (AMD EPYC, Intel Xeon).", "melt and quench on the learned potential PET-MAD-S 1.6 (with VASP's single points, to correct its pressure), 3 runs (101 atoms): 6,397 to 6,821 s each on 4 vCPUs (AMD EPYC)."]}